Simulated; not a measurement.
{"formula": "La6SiN4", "space_group": "Cmcm", "property": "electric field gradients and quadrupole couplings", "method": {"name": "r²SCAN", "program": "dft", "known_error": "In our tests on 74 crystals, none a known magnet or with a U, 83 quadrupole couplings lay typically 10% from the measured ones, but small ones can be far off, and in four salts with nearly degenerate d orbitals Fe's Mössbauer splittings were mostly 1.6 to 3 times too large."}, "notes": ["The gradients are for atoms at rest. Vzz is the tensor's principal value of largest size. A coupling is the size of eQVzz/h, for the isotope's tabulated quadrupole moment Q (Stone, IAEA, INDC(NDS)-0833, 2021). A site's number counts its element's sites in the structure's order.", "The gradients are those of the magnetic state, whose order, uneven filling of the orbitals or slight distortion can give a site a gradient or an asymmetry that the structure's symmetry forbids. Where it makes a site's atoms differ, the largest is given. An NQR line leaves out the hyperfine field of that order, which would split it."], "caution": "Some of these results are doubtful; see the notes after them.", "structure": {"cell": {"a": 3.837, "b": 12.577, "c": 19.704}, "sites": [["La", "4a", 0, 0, 0], ["La", "4c", 0, 0.149, 0.25], ["La", "8f", 0, 0.2782, 0.5781], ["La", "8f", 0, 0.4576, 0.1501], ["Si", "4c", 0, 0.8351, 0.25], ["N", "8f", 0, 0.0845, 0.1216], ["N", "8f", 0, 0.3595, 0.039]], "relaxed_in": "r²SCAN", "starting_structure": "a calculated one from the Alexandria database"}, "values": {"sites": {"La1": {"Vzz_1e21_V_per_m2": -5.84, "asymmetry": 0.05, "isotope": "139La", "quadrupole_coupling_size_MHz": 29.1, "highest_NQR_line_MHz": 6.23}, "La2": {"Vzz_1e21_V_per_m2": -16.8, "asymmetry": 0.61, "isotope": "139La", "quadrupole_coupling_size_MHz": 83.8, "highest_NQR_line_MHz": 17.3}, "La3": {"Vzz_1e21_V_per_m2": 7.47, "asymmetry": 0.11, "isotope": "139La", "quadrupole_coupling_size_MHz": 37.2, "highest_NQR_line_MHz": 7.96}, "La4": {"Vzz_1e21_V_per_m2": 10.2, "asymmetry": 0.03, "isotope": "139La", "quadrupole_coupling_size_MHz": 50.7, "highest_NQR_line_MHz": 10.9}, "Si": {"Vzz_1e21_V_per_m2": 1.99, "asymmetry": 0.41}, "N1": {"Vzz_1e21_V_per_m2": -0.32, "asymmetry": 0.54, "Vzz_axis": "towards a neighbouring La", "isotope": "14N", "quadrupole_coupling_size_MHz": 0.159, "highest_NQR_line_MHz": 0.141}, "N2": {"Vzz_1e21_V_per_m2": -1.14, "asymmetry": 0.01, "Vzz_axis": "towards a neighbouring La", "isotope": "14N", "quadrupole_coupling_size_MHz": 0.565, "highest_NQR_line_MHz": 0.425}}}, "ground_state": {"method": "r²SCAN", "program": "dft", "energy_above_hull_meV_per_atom": 16, "magnetic_order": "antiferromagnetic"}, "notes_on_the_results": {"notes": ["By Löwdin's projections, N1's p orbital along the axis of Vzz holds 1.39 electrons, and the two across it 1.37 each on average; N2's p orbital along the axis of Vzz holds 1.38 electrons, and the two across it 1.37 each on average. These counts move charge from anions to cations, so they compare only between sites with like neighbours, and to about 0.03 electron. In our tests an imbalance of under 0.2 electron followed the gradient poorly.", "At La1, La2, La3, La4 and Si, a coarser mesh of k-points may change the gradient by up to a quarter, or by 0.04 × 10²¹ V/m² where it is small.", "The remaining notes are on the crystal's structure and ground state.", "Each spin is spread over several atoms or lies between them. The spin density's absolute value adds up to 0.71 μB per formula unit, and the moments within atomic spheres, without their signs, to 0.09. The state that counts as parallel spins has a net moment of 0.62 μB per formula unit. DFT often gives a metal weak moments that the real one lacks, so this one's may not be real.", "Another opposed order of its spins, which wasn't relaxed, may lie as low, and would have somewhat different moments and bands."]}, "run_times": {"this_property": ["r²SCAN single point with electric field gradients, 2 runs (44 atoms, spin-polarised): 4.9 min (80 k-points) and 11 min (112 k-points) on 16 vCPUs (Intel Xeon).", "r²SCAN single point with electric field gradients, 2 runs (44 atoms, spin-polarised): 9.5 min (80 k-points) and 12 min (112 k-points) on 32 vCPUs (Intel Xeon).", "r²SCAN single point (44 atoms, 162 k-points, spin-polarised): 9.0 min on 16 vCPUs (Intel Xeon).", "r²SCAN single point (44 atoms, 162 k-points, spin-polarised): 34 min on 32 vCPUs (Intel Xeon).", "Together these used 36 vCPU-hours."]}}